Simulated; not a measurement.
{"formula": "Pb4ZrTi3O12", "space_group": "I4mm", "property": "core-level binding energy in X-ray photoemission", "of": {"line": "O 1s"}, "method": {"name": "HSE06 without the valence electrons' spin–orbit coupling, with a core electron taken out of one atom in a supercell of 80 atoms, and the valence electrons relaxed (ΔSCF)", "program": "dft", "known_error": "In our tests without moments, this calculation in HSE06 missed 25 measured lines of B to Ti by 0.45 eV on average, mostly on the low side."}, "notes": ["The hole leaves the supercell charged. The DFT code adds 0.34 eV for its periodic images, with the electrons' permittivity of 5.7 to 6.0 that it gives in r²SCAN.", "Counted from the valence band's top, an energy tells as much of that top as of the atom's charge, and a spectrum that is counted from the Fermi level would lie higher.", "The sites of O are numbered as the structure lists them, and a value without a site is the mean over its atoms.", "The energies are the calculation's own, with no measured line to set their scale. In the supercell, the DFT code's search for a lower state of the electrons was off. Satellites, vibrations and surfaces are left out.", "The remaining notes are on the crystal's structure and ground state.", "The gap in r²SCAN is typically 20 to 30% too narrow, by our tests."], "structure": {"cell": {"a": 7.869, "c": 8.669}, "sites": [["Pb", "8c", 0.241, 0.241, 0], ["Zr", "2a", 0, 0, 0.2853], ["Ti", "2a", 0, 0, 0.7703], ["Ti", "4b", 0, 0.5, 0.2744], ["O", "2a", 0, 0, 0.0594], ["O", "2a", 0, 0, 0.5675], ["O", "4b", 0, 0.5, 0.0734], ["O", "8d", 0.2482, 0, 0.8185], ["O", "8d", 0.2601, 0, 0.3261]], "relaxed_in": "r²SCAN", "starting_structure": "an ordered model of a disordered alloy, made by putting other elements into a structure from the Materials Project or the Crystallography Open Database and relaxing it with the learned potential PET-OMat"}, "values": {"binding_energy_from_the_valence_band_top_eV": 527.13, "binding_energy_from_the_valence_band_top_by_site_eV": {"O1": 526.87, "O2": 527.22, "O3": 527.12, "O4": 527.09, "O5": 527.22}, "counted_from": "the valence band's top"}, "ground_state": {"method": "r²SCAN", "program": "dft", "energy_above_hull_meV_per_atom": 17, "magnetic_order": "none"}, "notes_on_the_results": {"notes": ["The same calculation in plain r²SCAN gives a mean of 528.21 eV. Part of that difference is the core's own, and alike in all of the element's crystals."]}, "run_times": {"this_property": ["HSE06 single point (20 atoms, 36 k-points): 37 s on 16 vCPUs (AMD EPYC).", "r²SCAN DFPT permittivity and Born charges with their ground state (20 atoms, 4×4×4 k-mesh, further k-points of its own for the field's response): 15 s on 16 vCPUs (AMD EPYC).", "pydefect, image-charge correction: 1 s on 4 vCPUs (Intel Xeon).", "HSE06 ΔSCF core-level binding energy from a ground state and a spin-polarised core-hole run, 5 runs (80 atoms, 9 k-points): 18 to 44 min each on 32 vCPUs (AMD EPYC), summing to 2.4 h.", "r²SCAN single point (20 atoms, 36 k-points): 14 s on 4 vCPUs (AMD EPYC).", "r²SCAN ΔSCF core-level binding energy from a ground state and a spin-polarised core-hole run, 5 runs (80 atoms, 9 k-points): 85 s to 2.1 min each on 16 vCPUs (AMD EPYC), summing to 8.4 min.", "Together these used 80 vCPU-hours."]}}